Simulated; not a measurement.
{"formula": "C12H17NO3S", "space_group": "P-1", "property": "effective masses", "method": {"name": "r²SCAN+rVV10 without spin–orbit coupling or phonons, as the bare bands' conductivity masses, averaged over each edge's carriers at 300 K", "program": "The DFT code and BoltzTraP2 26.3.1"}, "notes": ["A carrier's mass is the harmonic mean over directions.", "The distance to the next band is the least at one k-point, among the states within 0.1 eV of the edge.", "A density-of-states mass gives the effective density of states at 300 K, and can lie under the conductivity mass where a band isn't parabolic.", "Values are capped at 50 mₑ. A heavier mass is only rough, and the interpolation's noise can make it far too light.", "Coordinates of k are in the reciprocal axes of the conventional cell.", "The remaining notes are on the crystal's structure and ground state.", "In a crystal of molecules, the gap in r²SCAN+rVV10 was typically 35 to 45% narrower than by G₀W₀ in our tests."], "structure": {"cell": {"a": 8.002, "b": 9.281, "c": 9.407, "alpha": 85.17, "beta": 72.47, "gamma": 64.83}, "sites": [["C", "2i", -0.0007, 0.3884, 0.207], ["C", "2i", -0.0027, 0.799, 0.5449], ["C", "2i", 0.1389, 0.2641, 0.4043], ["C", "2i", 0.1379, 0.3562, 0.2796], ["C", "2i", 0.1367, 0.6744, 0.74], ["C", "2i", 0.1363, 0.7689, 0.6169], ["C", "2i", 0.1792, 0.1516, 0.7919], ["C", "2i", 0.2675, 0.92, 0.124], ["C", "2i", 0.3972, 0.0951, 0.7402], ["C", "2i", 0.454, 0.331, 0.6818], ["C", "2i", 0.4805, 0.8084, 0.0903], ["C", "2i", 0.4819, 0.5469, 0.2844], ["H", "2i", -0.0049, 0.8724, 0.4489], ["H", "2i", -0.0033, 0.4619, 0.1113], ["H", "2i", 0.1096, 0.2552, 0.7323], ["H", "2i", 0.1202, 0.1853, 0.9111], ["H", "2i", 0.143, 0.0554, 0.7727], ["H", "2i", 0.1807, 0.8684, 0.2047], ["H", "2i", 0.2459, 0.2435, 0.4612], ["H", "2i", 0.223, 0.9379, 0.0229], ["H", "2i", 0.2462, 0.4022, 0.2381], ["H", "2i", 0.2363, 0.0354, 0.1712], ["H", "2i", 0.2446, 0.8156, 0.5788], ["H", "2i", 0.3774, 0.5896, 0.2208], ["H", "2i", 0.4261, 0.5002, 0.3898], ["H", "2i", 0.4299, 0.1441, 0.9931], ["H", "2i", 0.4534, 0.0693, 0.6196], ["H", "2i", 0.4669, -0.0141, 0.7932], ["H", "2i", 0.5117, 0.6936, 0.0433], ["O", "2i", 0.2577, 0.5785, 0.975], ["O", "2i", 0.387, 0.7506, 0.8021], ["O", "2i", 0.4035, 0.3423, 0.5679], ["N", "2i", 0.4546, 0.2142, 0.7765], ["S", "2i", 0.322, 0.6248, 0.8244]], "relaxed_in": "r²SCAN+rVV10", "starting_structure": "a measured one from the Crystallography Open Database"}, "values": {"electron_mass_mₑ": 15, "electron_masses_by_direction_mₑ": {"at 8° from [1−10]": 10, "at 19° from [10−1]": 11, "at 3° from [111]": "over 50"}, "electron_density_of_states_mass_mₑ": 11, "effective_density_of_conduction_states_at_300_K_per_cm3": 9.7e+20, "conduction_bottom_at": "zone-boundary point k = (0, 0.5, 0)", "distance_to_the_next_conduction_band_eV": 0.01, "hole_mass_mₑ": 22, "hole_masses_by_direction_mₑ": {"at 12° from a": 13, "at 12° from the normal to the ac plane": 27, "at 8° from the normal to the ab plane": 42}, "hole_density_of_states_mass_mₑ": 15, "effective_density_of_valence_states_at_300_K_per_cm3": 1.4e+21, "valence_top_at": "near k = (−0.07, 0.2, 0.43)", "distance_to_the_next_valence_band_eV": 0.0}, "ground_state": {"method": "r²SCAN+rVV10", "program": "dft", "energy_above_hull_meV_per_atom": 169, "magnetic_order": "none"}, "notes_on_the_results": {"notes": ["Electrons, whose edge lies at the zone-boundary point k = (0, 0.5, 0): 9.98 mₑ at 8° from [1−10], 10.6 at 19° from [10−1] and 82 at 3° from [111], with a harmonic mean of 14.5. Their density-of-states mass, with all bands and valleys, is 11.4 mₑ. At the edge's own wavevector, the next band lies 0.22 eV higher. Among the states within 0.1 eV of the edge, that vertical distance falls to about 0.01 eV.", "The remaining notes are on the crystal's structure and ground state.", "Its volume ends 8% smaller than in the measured structure from which it began. The calculation leaves out thermal and zero-point expansion."], "on_the_method": {"known_error": "We have no test on crystals of molecules or on bands as narrow as its electrons' and holes', whose masses depend strongly on the functional, and whose real carriers often hop as small polarons."}}, "run_times": {"this_property": ["r²SCAN+rVV10 single point with band energies, 5 runs (68 atoms, 18 k-points): from 10 s (bands at 2 k-points) to 54 s (bands at 320 k-points) on 16 vCPUs (AMD EPYC), summing to 2.2 min.", "BoltzTraP2, band interpolation and Boltzmann transport (68 atoms, 7 bands, 197 irreducible k-points): 4 s on 4 vCPUs (AMD EPYC).", "Together these used 36 vCPU-minutes."]}}